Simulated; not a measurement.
{"property": "capture of carriers at a defect's level", "host": "wurtzite AlN", "formula": "AlN", "space_group": "P6_3mc", "defect": "Ge on a site of Al next to Y on a site of Al", "symbol": "Ge_Al–Y_Al", "level": "(-1/-2)", "series": ["Capture at the levels of Ge_Al–Y_Al in wurtzite AlN", "Capture at the (-1/-2) level of Ge_Al in wurtzite AlN, alone and with a neighbouring defect", "Capture at the (-1/-2) level of Y_Al in wurtzite AlN, alone and with a neighbouring defect"], "method": "Every value is calculated by DFT, and not measured, in our plane-wave PAW DFT code. Each is under its method's name: the screened hybrid HSE06; DD-r²SCAN, which is r²SCAN with a share of 1/ε∞ = 0.236 of unscreened exact exchange; the middle-range hybrid HISS; or plain r²SCAN, whose gap is too narrow. The cell has 160 sites, on r²SCAN's lattice, with one mean-value k-point and smooth cutoffs centred on 480 eV (HSE06 and HISS) and 510 eV (DD-r²SCAN and r²SCAN). Each charge's start came from a search of many sites, shapes and spins in r²SCAN and HSE06, on an earlier build. HSE06 relaxed those starts. To find two states that a downhill path joins, one charge's structure is then given the other charge and relaxed. Each method relaxed both states at those spins, and followed each along the line through the minima, with closed shells kept unpolarised. Lower electronic states were searched for at both minima's structures, and not at the other points. The points take a looser SCF tolerance than the default, which moved a test's energy by under 0.2 meV. Where the carrier leaves its orbital on the defect, the difference of the two curves is extended as a straight line. Levels have Kumagai and Oba's correction (Phys. Rev. B 89, 195205), and count from that method's own band edges. The ions beyond the cell are added, as a second vibration that a point charge displaces, to the relaxation energies, Huang–Rhys factors, light, barriers and cross-sections. Cross-sections follow Alkauskas, Yan and Van de Walle (Phys. Rev. B 90, 075202), on each method's anharmonic curves. All take HSE06's electron–phonon coupling with the bands within 26 meV of the edge, uncorrected for the cell's charge, and a point charge's Sommerfeld factor at HSE06's harmonic mean mass. That analysis is by our own code. There is no spin–orbit coupling, dispersion term, vibrational entropy or narrowing of the gap by vibrations.", "lab_check": {"result": "This kind missed most of the marks that were set before it was compared with measurements. Only its levels passed. The figures are HSE06's, mostly for Si, Ge and GaN, and no gate oxide or silicon nitride was checked.", "levels": "Passed in HSE06 and DD-r²SCAN, and missed in the other two. 55 of 57 were found, and missed by 0.13 eV on average (10% of the gap), and by up to 0.67. DD-r²SCAN's missed by 0.13, HISS's by 0.18 and r²SCAN's by 0.28. Differences within a host missed by 0.14 eV, which is 90% of their mean size, though those over 0.2 eV had the right sign in 93% of pairs. The only three in oxides (Ga₂O₃ and ZnO) were all about 0.4 eV too shallow (34 to 71% of their depth). HSE06's gaps of GaN and AlN are 8% too narrow, and the other hybrids' 5 to 16% too wide. Oxides' gaps may be further off.", "relaxation_energies": "Missed. 20 were too large by 0.17 eV on average (53% of the measured mean), as an offset and not a factor, and the other hybrids' were larger still. In GaN about 0.07 eV of that comes from how the measured ones are defined. Changes within a host were good to 28%, and those over 0.1 eV had the right sign in 96% of pairs. Ten phonon energies were 37% too low, largely as they leave out the ions beyond the cell.", "light": "Missed. All 16 energies were too low, by 0.45 eV on average (17%; DD-r²SCAN's missed by 12% and HISS's by 11%) and by up to 1.3 in ZnO, though changes over 0.2 eV within a host all had the right sign. Ten widths in GaN were within 11% on average, but their order was unreliable.", "cross_sections": "Missed badly. 30 of 44 got a value. The 16 that release under three times their relaxation energy were off by a median factor of 10, and by up to 10⁵. The other 14 were off by a median factor of about 6,000, and by up to 10¹⁰ or more, nearly all too low, as were all 7 at attractive centres.", "barriers": "Missed. The cross-sections' own had a value for only 11, which missed by 0.02 eV on average, or as much as their size. Of the 16 classical barriers on the curves, 8 were under 0.1 eV, and the rest were 0.12 to 2.3 eV. So a high barrier or a small cross-section here doesn't show that the real capture is slow."}, "known_error": "A random sample, of 69 levels of 25 defects, was repeated in HSE06 in a cell about twice as large, at one k-point. In gaps over 2 eV the levels moved by 0.3% of the gap on average, the relaxation energies by 1.5% of their mean and the barriers by 5% of theirs. In narrower gaps those were 1.3%, 7% and 27%, the last mostly in a few cases. Cross-sections typically moved under twofold, but at worst by over 10⁵ (in Ge). By the later, fuller set of those repeats, about one in nine distances between the minima, and one in seven Huang–Rhys factors, moved by 10% or more. Searching 26 crossings in all coordinates changed their barriers by about 20% of their mean, and lowered 5 by over 0.1 eV. In a small cell, VASP's HSE06 repeated 172 sums of the two relaxation energies to 0.3% of their mean in the wider gaps, and to 0.5% in the narrower. In one more it ended in another electronic state, and was 55% higher. A barrier that rests on an extended curve is rough. Searching 61 defects again, with three times the random moves, found a lower state at 7 of their 183 stable charges (4%).", "definitions": "Q is the mass-weighted distance along the straight line from the higher charge's minimum (x = 0) to the lower's (x = 1). A charge's relaxation energy is its energy at the other's structure above its own minimum. Its phonon energy is from the cell's curvature along Q about that minimum, and its Huang–Rhys factor counts the phonons in its relaxation. A barrier on the curves is the least classical energy at which the two states meet, with the carrier at its band's edge. Tunnelling or a crossing off the line can make a real activation energy far lower, and a repulsive centre's field adds to it. Marcus's is (released − λ)²/4λ, for the mean relaxation energy λ, where the two are within twofold. A capture is inverted if it releases more than the final charge's relaxation energy. Light's energies are vertical ones, between the level and that band's edge. They're given where they lie in the gap and both charges keep the carrier on the defect, and don't show that it glows. A width is at half height, for a Gaussian. It takes one vibration along the line for all those in the cell, and so is narrower than they would give wherever soft and stiff ones both take part. A cross-section is for direct capture by many phonons alone, into one final structure, and is the coefficient over √(3kT/m), with the density-of-states mass. It leaves out capture through excited or hydrogen-like states, other vibrations, Auger capture and light, so a real one can be far larger. The carrier is taken to be in its band, though many oxides trap holes by themselves. A host's atom between the sites, with an empty site beside it, has sometimes just swung aside by about 1 Å, with its bonds whole. A small v is a vacancy.", "notes_with_values_in_HSE06_unless_they_name_another_method": ["Some of these results are doubtful; see the notes after them."], "band_gap_eV": {"HSE06": 5.59, "DD-r²SCAN": 6.65, "HISS": 6.62, "r²SCAN": 4.91}, "level_above_valence_band_eV": {"HSE06": 5.54, "DD-r²SCAN": 6.1, "HISS": 6.16, "r²SCAN": 4.95}, "distance_between_the_minima_u½Å": {"HSE06": 1.37, "DD-r²SCAN": 1.39, "HISS": 1.38, "r²SCAN": 1.37}, "longest_move_of_an_atom_Å": {"HSE06": 0.09, "DD-r²SCAN": 0.09, "HISS": 0.09, "r²SCAN": 0.09}, "part_of_each_relaxation_energy_from_ions_beyond_the_cell_eV": 0.2, "states": [{"charge": -1, "net_spin_μB": 0, "structure_in_HSE06": "One N lies between the sites, with 3 Al at 1.77 to 1.95 Å and 1 Y at 2.11 Å. One Ge lies on a 4-fold site of Al, with 3 N at 1.96 to 2.01 Å. One Y lies on a 4-fold site of Al, with 5 N at 2.11 to 3.06 Å. A 4-fold site of N is empty, 1.05 Å from the N, 1.85 Å from the Ge and 1.74 Å from the Y.", "relaxation_energy_eV": {"HSE06": 0.75, "DD-r²SCAN": 0.8, "HISS": 0.81, "r²SCAN": 0.75}, "phonon_energy_meV": {"HSE06": 49, "DD-r²SCAN": 50, "HISS": 51, "r²SCAN": 49}, "Huang_Rhys_factor": {"HSE06": 13.0, "DD-r²SCAN": 14.0, "HISS": 14.0, "r²SCAN": 13.0}}, {"charge": -2, "net_spin_μB": 1, "structure_in_HSE06": "One N lies between the sites, with 3 Al at 1.76 to 1.92 Å and 1 Y at 2.12 Å. One Ge lies on a 4-fold site of Al, with 3 N at 2.03 to 2.05 Å. One Y lies on a 4-fold site of Al, with 5 N at 2.12 to 3.00 Å and 1 Ge at 2.65 Å. A 4-fold site of N is empty, 1.06 Å from the N, 1.79 Å from the Ge and 1.68 Å from the Y.", "relaxation_energy_eV": {"HSE06": 0.71, "DD-r²SCAN": 0.77, "HISS": 0.77, "r²SCAN": 0.71}, "phonon_energy_meV": {"HSE06": 49, "DD-r²SCAN": 51, "HISS": 51, "r²SCAN": 49}, "Huang_Rhys_factor": {"HSE06": 12.0, "DD-r²SCAN": 13.0, "HISS": 13.0, "r²SCAN": 12.0}}], "electron_capture": {"reaction": "Ge_Al–Y_Al(-1) + e⁻ → Ge_Al–Y_Al(-2)", "centre": "repulsive", "energy_released_eV": {"HSE06": 0.05, "DD-r²SCAN": 0.54, "HISS": 0.46, "r²SCAN": -0.04}, "barrier_on_the_curves_eV": {"DD-r²SCAN": 0.02, "HISS": 0.03}, "Marcus's_barrier_eV": {"HSE06": 0.16, "DD-r²SCAN": 0.02, "HISS": 0.03, "r²SCAN": 0.2}, "absorbed_light_that_frees_the_carrier_eV": {"HSE06": 0.8, "DD-r²SCAN": 1.34, "HISS": 1.27, "r²SCAN": 0.7}, "doubts_on_the_cross_section": "With the coupling at Ge_Al–Y_Al(-1) instead, HSE06 gives 2.9e-18 cm².", "direct_multiphonon_cross_section_at_300_K_cm²": {"HSE06": 8.8e-22, "DD-r²SCAN": 2e-19, "HISS": 1.2e-19, "r²SCAN": 1e-22}, "its_range_among_the_hybrids_in_decades": 2.4, "in_HSE06": {"coupling_eV_per_u½Å": 0.0044, "coupling_taken_at": "Ge_Al–Y_Al(-2)", "Sommerfeld_factor_at_300_K": 0.0077, "coefficient_at_300_K_cm³_per_s": 1.9e-14, "cross_section_cm²": {"150 K": 3.2e-23, "450 K": 5.2e-21}, "its_activation_energy_near_300_K_eV": 0.12}}, "hole_capture": {"reaction": "Ge_Al–Y_Al(-2) + h⁺ → Ge_Al–Y_Al(-1)", "centre": "attractive", "energy_released_eV": {"HSE06": 5.54, "DD-r²SCAN": 6.1, "HISS": 6.16, "r²SCAN": 4.95}, "barrier_on_the_curves_eV": {"HSE06": "over 2.5", "DD-r²SCAN": "over 2.5", "HISS": "over 2.5", "r²SCAN": "over 2.5"}, "Marcus's_barrier_eV": {"HSE06": "over 2.5", "DD-r²SCAN": "over 2.5", "HISS": "over 2.5", "r²SCAN": "over 2.5"}, "emitted_light_eV": {"HSE06": 4.79, "DD-r²SCAN": 5.3, "HISS": 5.35, "r²SCAN": 4.2}, "its_width_at_0_K_eV": {"HSE06": 0.53, "DD-r²SCAN": 0.55, "HISS": 0.55, "r²SCAN": 0.53}, "doubts_on_the_cross_section": "In HSE06 the capture releases over three times its relaxation energy, where one vibration gives far too little, and other routes usually take over. The coupling is that of one of several orbitals of nearly the same energy, so the carrier's own may differ. An attractive centre often captures much faster through its hydrogen-like states.", "direct_multiphonon_cross_section_at_300_K_cm²": {"HSE06": "under 1e-24", "DD-r²SCAN": "under 1e-24", "HISS": "under 1e-24", "r²SCAN": "under 1e-24"}, "in_HSE06": {"coupling_eV_per_u½Å": 0.0062, "coupling_taken_at": "Ge_Al–Y_Al(-1)", "Sommerfeld_factor_at_300_K": 32.0}}, "agreement_between_methods": {"the_level_lies": {"in the gap's upper half": "HSE06, DD-r²SCAN and HISS", "outside the gap": "r²SCAN"}, "the_lower_barrier_on_the_curves_is": {"the electron's": "HSE06, DD-r²SCAN, HISS and r²SCAN"}, "the_electron's_capture_is": {"not inverted": "HSE06, DD-r²SCAN, HISS and r²SCAN"}, "the_hole's_capture_is": {"inverted": "HSE06, DD-r²SCAN, HISS and r²SCAN"}, "range_of_λ_among_the_hybrids_as_percent_of_its_mean": 8}, "atoms_in_HSE06": {"orbital_that_takes_the_carrier": "By Löwdin's projections at x = 0.5 and one k-point, which can make like atoms differ, it has 32% on Y1 (mostly d), 19% on Ge1 (mostly p), 6% on N3 (mostly p) and 6% on N2 (mostly p), and 4% on the half of the atoms that is furthest from the defect.", "bonds_and_near_distances_that_change_most_Å_from_-1_to_-2": ["Ge1–Y1 2.82 → 2.65", "N3–Ge1 1.961 → 2.050", "N2–Ge1 1.960 → 2.038", "N7–Y1 2.262 → 2.332", "N4–Y1 3.062 → 2.999", "N9–Al5 1.893 → 1.928", "N8–Al4 1.890 → 1.923"], "columns": "atom | place at x = 0, in Å from the defect's middle | move to x = 1, in Å | moments at x = 0 and 1, in μB | Bader charges likewise", "nearest_atoms": ["N1 | 0.62 0.36 1.08 | 0.02 0.01 0.01 | 0.00 0.01 | -2.33 -2.35", "Ge1 | 0.24 0.14 -1.75 | -0.04 -0.03 0.06 | 0.00 0.20 | 1.06 0.72", "Y1 | -1.15 -0.67 0.57 | 0.03 0.02 -0.08 | 0.00 0.21 | 1.96 1.83", "Al1 | 1.99 -0.74 0.90 | -0.01 -0.01 -0.02 | 0.00 0.02 | 2.48 2.47", "Al2 | 0.36 2.10 0.90 | -0.01 0.00 -0.02 | 0.00 0.02 | 2.48 2.48", "Al3 | 0.38 0.22 3.01 | 0.00 0.00 -0.01 | 0.00 0.00 | 2.50 2.50", "N2 | 1.85 -0.73 -2.46 | 0.04 0.02 -0.02 | 0.00 0.04 | -2.25 -2.29", "N3 | 0.30 1.97 -2.45 | 0.03 0.03 -0.02 | 0.00 0.04 | -2.25 -2.29", "N4 | -1.38 -0.80 -2.48 | -0.04 -0.02 -0.01 | 0.00 0.04 | -2.27 -2.31", "N5 | -3.02 0.31 0.00 | -0.04 0.00 0.02 | 0.00 0.02 | -2.37 -2.40", "N6 | -1.24 -2.78 0.00 | -0.02 -0.04 0.02 | 0.00 0.02 | -2.37 -2.40", "N7 | -1.28 -0.74 2.82 | 0.01 0.01 -0.01 | 0.00 0.01 | -2.37 -2.39", "Al4 | -1.25 2.84 -1.77 | 0.02 -0.05 0.02 | 0.00 0.03 | 2.48 2.48", "Al5 | 1.83 -2.50 -1.78 | -0.03 0.04 0.02 | 0.00 0.04 | 2.48 2.47", "N8 | -1.24 4.64 -2.36 | 0.00 -0.01 0.01 | 0.00 0.00 | -2.48 -2.48", "N9 | 3.39 -3.41 -2.38 | -0.01 0.01 0.01 | 0.00 0.00 | -2.48 -2.48"]}, "curves_in_HSE06": {"columns": "x | Q in u½Å | the cell's energy in eV above its own minimum, of Ge_Al–Y_Al(-1) | of Ge_Al–Y_Al(-2). Brackets mark a point that the curve leaves out, as one charge's electrons are changing their state there or before it, and a dash one that wasn't obtained.", "points": ["-2.23 | -3.07 | 2.593 | –", "-1.63 | -2.24 | 1.396 | –", "-1.06 | -1.46 | 0.597 | (1.765)", "-0.51 | -0.70 | 0.138 | 1.114", "0.00 | 0.00 | 0.000 | 0.515", "0.25 | 0.34 | 0.034 | 0.295", "0.50 | 0.69 | 0.136 | 0.133", "0.75 | 1.03 | 0.308 | 0.034", "1.00 | 1.37 | 0.550 | 0.000", "1.51 | 2.08 | 1.270 | 0.147", "2.03 | 2.79 | 2.312 | 0.610", "2.54 | 3.50 | 3.678 | 1.411", "3.07 | 4.22 | 5.438 | 2.613"]}, "host_crystal": {"primitive_cell_Å": ["3.1071 0.0000 0.0000", "-1.5536 2.6908 0.0000", "0.0000 0.0000 4.9789"], "supercell_matrix": [[-4, 0, 0], [1, -2, 2], [2, 5, 0]], "nearest_image_Å": 12.4, "means_over_directions_in_r²SCAN": {"optical_permittivity": 4.24, "static_permittivity": 8.23, "mean_longitudinal_optical_phonon_meV": 113}, "masses_of_one_band_and_valley_in_HSE06": {"electron": {"density_of_states": 0.3, "harmonic_mean": 0.3}, "hole": {"density_of_states": 1.6, "harmonic_mean": 0.64}}}, "notes_on_the_results": {"notes_with_values_in_HSE06_unless_they_name_another_method": ["In r²SCAN the level lies outside the gap, so one of the two charges would give up its carrier to a band."]}, "run_times": ["HSE06 relaxation and search for lower electronic states in our DFT code, 3 runs (160 atoms): 20 to 28 s each on one H100.", "HSE06 in our DFT code: both charges' relaxations, the points of both curves, and the searches for lower electronic states (160 atoms): 128 s on one H100.", "HSE06 relaxation of the perfect supercell, and band edges in the primitive cell, in our DFT code (160 atoms): 16 s on one H200.", "HSE06 electron–phonon couplings with the band edges in our DFT code (160 atoms): 83 s on one H100.", "DD-r²SCAN in our DFT code: both charges' relaxations, the points of both curves, and the searches for lower electronic states (160 atoms): 182 s on one H100.", "DD-r²SCAN relaxation of the perfect supercell, and band edges in the primitive cell, in our DFT code (160 atoms): 17 s on one H200.", "HISS in our DFT code: both charges' relaxations, the points of both curves, and the searches for lower electronic states (160 atoms): 158 s on one H100.", "HISS relaxation of the perfect supercell, and band edges in the primitive cell, in our DFT code (160 atoms): 34 s on one H200.", "r²SCAN in our DFT code: both charges' relaxations, the points of both curves, and the searches for lower electronic states (160 atoms): 430 s on 32 vCPUs (Intel Xeon 6975P-C).", "r²SCAN relaxation of the perfect supercell, and band edges in the primitive cell, in our DFT code (160 atoms): 12 s on one H200."]}